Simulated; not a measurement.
{"formula": "C3H8CuN2O4", "space_group": "P2_1/c", "property": "relaxed structure and formation energy", "method": {"name": "r²SCAN+rVV10", "program": "dft", "known_error": "On molecular and organic crystals with hydrogen in our tests, none with a Hubbard U, it put 14 formation energies 0.1 eV per atom below their measured enthalpies, and made volumes 5% too small, on average. Its competing phases and elements may have used any of our builds. Put on one zero, their energies agreed within 0.13 meV per atom in nine of ten, but about one magnetic run in fifty ended in another state."}, "notes": ["The hull is built from a list of measured and predicted phases of these elements, in the same method. Most of those were relaxed by a learned potential and then loosely by DFT, which in a few left the potential's cell as it was.", "In our tests the cohesive energies of 22 transition metals missed by 0.4 eV per atom on average, and a compound carries its elements' errors in proportion.", "The formation energy leaves out zero-point energy, which matters with so much hydrogen, and in our tests those of compounds rich in N–H bonds lay 0.06 to 0.19 eV per atom below their measured enthalpies.", "An organic compound can lie far above the hull and still keep, since its bonds change only over high barriers.", "The groups are judged by their atoms' distances, and leave out bonds to metals.", "A label such as N1 counts that element's sites, in the structure's order.", "The formation energy is relative to N₂ molecules, H₂ molecules, fcc Cu, graphite and O₂ molecules.", "Our list of phases has no other structure of this formula, so none was compared.", "r²SCAN binds monovalent Cu in oxides too weakly against divalent Cu and the metal, by about 0.1 eV for each Cu atom in our test against measurement. So it makes Cu₂O unstable against CuO and Cu, though the real one is stable.", "Without a U, the gap in r²SCAN+rVV10 of a compound with moments on an open d shell can be several times too narrow.", "r²SCAN+rVV10 can choose the wrong magnetic order, or give one to a crystal that really has none."], "structure": {"cell": {"a": 8.67, "b": 7.92, "c": 9.18, "beta": 105.26}, "sites": [["N", "4e", 0.1702, 0.1148, 0.1694], ["N", "4e", 0.2052, 0.6176, 0.3254], ["H", "4e", 0.1791, 0.7425, 0.3306], ["H", "4e", 0.1964, 0.5638, 0.4241], ["H", "4e", 0.332, 0.0938, 0.5585], ["H", "4e", 0.3365, 0.5706, 0.9295], ["H", "4e", 0.349, 0.7175, 0.639], ["H", "4e", 0.3995, 0.0384, 0.8312], ["H", "4e", 0.4533, 0.6655, 0.4042], ["H", "4e", 0.4828, 0.1494, 0.334], ["Cu", "4e", 0.0309, 0.5238, 0.1646], ["C", "4e", 0.2999, 0.5391, 0.0323], ["C", "4e", 0.3705, 0.5956, 0.3137], ["C", "4e", 0.3897, 0.6516, 0.1613], ["O", "4e", 0.0955, 0.522, 0.6862], ["O", "4e", 0.1329, 0.5621, 0.0042], ["O", "4e", 0.1556, 0.2404, 0.2464], ["O", "4e", 0.2534, 0.1147, 0.0795]], "relaxed_in": "r²SCAN+rVV10", "before_relaxation": {"source": "a measured one from the Crystallography Open Database", "space_group": "P2_1/c", "cell": {"a": 8.802, "b": 8.056, "c": 9.253, "beta": 104.82}, "sites": [["N", "4e", 0.1682, 0.1129, 0.1721], ["N", "4e", 0.203, 0.612, 0.3236], ["H", "4e", 0.1759, 0.7325, 0.3242], ["H", "4e", 0.1861, 0.566, 0.4187], ["H", "4e", 0.3279, 0.0925, 0.5547], ["H", "4e", 0.3311, 0.5712, 0.9285], ["H", "4e", 0.3421, 0.7268, 0.6395], ["H", "4e", 0.3967, 0.043, 0.8251], ["H", "4e", 0.4466, 0.6577, 0.3986], ["H", "4e", 0.4906, 0.1456, 0.3384], ["Cu", "4e", 0.0297, 0.5228, 0.1634], ["C", "4e", 0.2962, 0.5373, 0.0297], ["C", "4e", 0.3657, 0.5882, 0.3101], ["C", "4e", 0.3847, 0.6457, 0.159], ["O", "4e", 0.0972, 0.5232, 0.6883], ["O", "4e", 0.1317, 0.5563, 0.0046], ["O", "4e", 0.1473, 0.2358, 0.2467], ["O", "4e", 0.2539, 0.1154, 0.0864]]}}, "values": {"formation_energy_eV_per_atom": -0.353, "energy_above_hull_meV_per_atom": 406, "cohesive_energy_eV_per_atom": 4.07, "band_gap_eV": 1.8, "gap_is_direct": false, "least_direct_gap_eV": 1.83, "density_g_per_cm3": 2.18, "volume_Å3_per_atom": 8.45, "magnetic_order": "antiferromagnetic", "kind_of_order_is_decided_in_this_method": true, "net_moment_μB_per_formula_unit": 0.0, "covalent_groups_of_non_metals_per_formula_unit": {"NO3": 1, "C3H8NO": 1}, "dimensions_of_bonding": 2, "is_polar": false, "nearest_neighbours_Å": {"N–H": 1.02, "H–C": 1.09, "N–O": 1.23, "C–O": 1.41, "Cu–O": 1.93}, "neighbours": {"N1": "3 O (1 at 1.23, 1 at 1.24 and 1 at 1.29 Å)", "N2": "2 H at 1.02 Å (107° apart), 1 C at 1.48 Å and 1 Cu at 1.96 Å (C–N–Cu 118°)", "H1": "1 N at 1.02 Å, facing 1 O at 2.29 Å (N–H···O 143°)", "H2": "1 N at 1.02 Å, facing 1 O at 1.98 Å (N–H···O 151°)", "H3, H4, H5, H6, H7 and H8": "1 C at 1.09 to 1.10 Å", "Cu": "5 O (3 at 1.93 to 2.00 and 2 at 2.52 to 2.63 Å) and 1 N at 1.96 Å [1 more N at 2.70 Å]", "C1": "2 H at 1.10 Å (107° apart), 1 O at 1.41 Å and 1 C at 1.52 Å (O–C–C 111°)", "C2": "2 H at 1.09 Å (107° apart), 1 N at 1.48 Å and 1 C at 1.52 Å (N–C–C 112°)", "C3": "2 H at 1.09 and 1.10 Å (107° apart) and 2 C at 1.52 Å (C–C–C 113°)", "O1": "1 N at 1.29 Å and 1 Cu at 2.00 Å (N–O–Cu 108°)", "O2": "1 C at 1.41 Å and 2 Cu at 1.93 Å", "O3": "1 N at 1.24 Å and 2 Cu at 2.52 and 2.63 Å", "O4": "1 N at 1.23 Å"}, "shortest_distances_of_other_pairs_Å": {"Cu–C": 2.9, "Cu–Cu": 2.95}, "lowest_mixture_of_other_formulas": [{"formula": "NH4HCO3", "space_group": "Pccn", "share_of_atoms": 0.556, "formation_energy_eV_per_atom": -0.965, "structure_is_from": "the Materials Project"}, {"formula": "NH4CH2O2N", "space_group": "Ibam", "share_of_atoms": 0.306, "formation_energy_eV_per_atom": -0.731, "structure_is_from": "the Materials Project"}, {"formula": "C", "share_of_atoms": 0.083}, {"formula": "Cu", "share_of_atoms": 0.056}], "energy_above_that_mixture_meV_per_atom": 406}, "measured": ["Measured at 100 K: a = 8.802 Å, b = 8.056 Å, c = 9.253 Å and β = 104.82° (Farrugia et al., The journal of physical chemistry. A, 2008; COD 1504409). The relaxed volume is 4.1% smaller. In the measured cell, the relaxed fractional coordinates put every atom within 0.10 Å of its measured place.", "Measured: volume 8.81 Å³/atom (100 K, diffraction)."], "notes_on_the_results": {"notes": ["DFT reaches this structure both by itself and after a learned potential has taken the relaxation's first steps. No distortion of lower symmetry was looked for, except any that an order of spins or orbitals brings, so the crystal may be unstable against one.", "Through its 3 O, N1 shares an edge with 1 Cu, and a corner with 1 Cu. Through its 5 O, Cu shares edges with 1 N and 1 Cu, and corners with 1 N and 2 Cu (Cu–O–Cu 115°). That count leaves out C.", "The strongest bonds, judged by their lengths, form layers, and the shortest contact between those is H–H at 2.45 Å. Between atoms other than H it is C–O at 3.15 Å.", "The band gap is indirect, from the zone-boundary point k = (0.5, 0, 0) to the zone-boundary point k = (0, 0, 0.5). The least direct gap lies at the zone-boundary point k = (0.5, 0, −0.5). Here k is in the reciprocal axes of the conventional cell."]}, "run_times": {"relaxation_and_ground_state": ["The learned potential PET-MAD, first guess at the structure, which DFT may not use (72 atoms): 25 s on 4 vCPUs (Intel Xeon).", "r²SCAN+rVV10 single point, 11 runs (spin-polarised): from 12 s (72 atoms, 12 k-points, light settings) to 51 s (144 atoms, 9 k-points, light settings) on 16 vCPUs, summing to 3.8 min.", "r²SCAN+rVV10 single point, 6 runs (72 atoms): from 17 s (12 k-points, light settings) to 43 s (12 k-points, spin-polarised, light settings) on 4 vCPUs, summing to 3.6 min.", "r²SCAN+rVV10 single point, 2 runs (72 atoms, 12 k-points, spin-polarised, light settings): 3 s each on one H100 GPU.", "r²SCAN+rVV10 relaxation, 5 runs (72 atoms, spin-polarised): from 22 s (12 k-points, 7 steps) to 2.2 min (3×3×3 k-mesh, 13 steps) on 16 vCPUs, summing to 6.0 min.", "r²SCAN+rVV10 single point with band energies, 2 runs (72 atoms, 72 k-points, spin-polarised): 1.7 min (bands at 45 k-points) and 3.1 min (bands at 69 k-points) on 16 vCPUs (AMD EPYC).", "Together these used 4.1 vCPU-hours and 6 s of an H100."]}}